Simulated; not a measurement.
{"formula": "Zr4AsP2", "space_group": "Cmcm", "property": "plasma frequency and Fermi velocity", "method": {"name": "r²SCAN", "program": "The DFT code and BoltzTraP2 26.3.1", "known_error": "In our tests on 28 metals, its plasma frequencies missed the measured ones by 13% in the median and were mostly too high, most of all in the magnets Fe and FeSn, at 1.7 and 2.6 times the measured."}, "notes": ["BoltzTraP2 interpolated the bands from 949 irreducible k-points. The sums over the Fermi surface are at 300 K, without spin–orbit coupling. The plasma frequency is Drude's, unscreened. All electrons are taken to have one mean free path λ, which isn't calculated. Correlations that make electrons heavier are left out."], "structure": {"cell": {"a": 3.742, "b": 11.979, "c": 12.361}, "sites": [["Zr", "4a", 0, 0, 0], ["Zr", "4c", 0, 0.4418, 0.25], ["Zr", "8f", 0, 0.2719, 0.6201], ["As", "4c", 0, 0.1052, 0.25], ["P", "8f", 0, 0.3632, 0.0624]], "relaxed_in": "r²SCAN", "starting_structure": "a calculated one from the Alexandria database"}, "values": {"plasma_frequency_eV": 2.67, "rms_fermi_velocity_1e5_m_per_s": 3.01, "resistivity_times_mean_free_path_1e-16_ohm_m2": 23.4, "lowest_plasma_frequency_eV": 2.26, "highest_plasma_frequency_eV": 3.26, "resistivity_times_mean_free_path_along_best_axis_1e-16_ohm_m2": 18.2, "resistivity_times_mean_free_path_along_worst_axis_1e-16_ohm_m2": 29.1}, "ground_state": {"method": "r²SCAN", "program": "dft", "energy_above_hull_meV_per_atom": 100, "magnetic_order": "none"}, "notes_on_the_results": {"notes": ["The plasma frequency is 3.26 eV along a, 2.38 along b and 2.26 along c, with a root mean square of 2.67. On their own k-mesh, these sums have 0.59 states per eV and atom at the Fermi level.", "The resistivity times λ is 18.2 × 10⁻¹⁶ Ω m² along a, 25.8 along b and 29.1 along c, with a harmonic mean of 23.4."]}, "run_times": {"this_property": ["r²SCAN single point with band energies, 7 runs (14 atoms, 192 k-points): from 18 s (bands at 68 k-points) to 74 s (bands at 949 k-points) on 16 vCPUs (Intel Xeon), summing to 4.5 min.", "BoltzTraP2, band interpolation and Boltzmann transport, 4 runs (14 atoms): from 3 s (7 bands, 68 irreducible k-points) to 6 s (8 bands, 949 irreducible k-points) on 4 vCPUs (AMD EPYC), summing to 15 s.", "Together these used 74 vCPU-minutes."]}}